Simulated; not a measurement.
{"formula": "BaVO3", "space_group": "Pm-3m", "property": "core-level binding energy in X-ray photoemission", "of": {"line": "Ba 3d5/2"}, "method": {"name": "HSE06 without the valence electrons' spin–orbit coupling, with a core electron lifted to the Fermi level on one atom in a supercell of 40 atoms, and the valence electrons relaxed (ΔSCF)", "program": "dft", "known_error": "In our tests without moments, this calculation in HSE06 put 15 measured lines of elements past Ti too low by 0.4 to 2.8 eV, and in our runs it put the 3d lines of Ba and Cs about 5 eV below estimates that add r²SCAN's shift to the metal's measured line, so only differences between one element's crystals should be set against measurements."}, "notes": ["The spins were started in the crystal's ferromagnetic order, but without its U.", "The energies are the calculation's own, with no measured line to set their scale. In the supercell, the DFT code's search for a lower state of the electrons was off. Satellites, vibrations and surfaces are left out.", "The remaining notes are on the crystal's structure and ground state.", "A real form can lie above another if it is made at high pressure or temperature. DFT can also misrank two forms, as r²SCAN puts rutile above anatase, and hcp Co above bcc.", "r²SCAN+U can choose the wrong magnetic order, or give one to a crystal that really has none.", "A U can give moments to a compound with one d electron that really has none, as it does the metal SrVO₃, and VO₂, whose ions really pair."], "caution": "Some of these results are doubtful; see the notes after them.", "structure": {"cell": {"a": 3.939}, "sites": [["Ba", "1a", 0, 0, 0], ["V", "1b", 0.5, 0.5, 0.5], ["O", "3c", 0, 0.5, 0.5]], "relaxed_in": "r²SCAN+U (U = 1 eV on V)", "starting_structure": "a calculated one from the Materials Project"}, "values": {"binding_energy_from_the_fermi_level_eV": 773.46, "counted_from": "the Fermi level"}, "ground_state": {"method": "r²SCAN+U", "program": "dft", "energy_above_hull_meV_per_atom": 95, "magnetic_order": "ferromagnetic"}, "notes_on_the_results": {"notes": ["A magnetic oxide or halide that has no gap here may be a false metal, whose orbitals can rearrange throughout the supercell once the hole lowers the symmetry, and so make the hole too cheap. A cell of 20 atoms gives the same cost within 0.1 eV, which shows no sign of such a rearrangement. It doesn't tell whether the real crystal has a gap.", "The remaining notes are on the crystal's structure and ground state.", "Another structure of this formula, one from the Materials Project in space group C2, lies 29 meV per atom below the crystal.", "The lowest calculated mixture of competing phases rests on the fitted energy of V, with which that metal's compounds are usually off by 0.1 eV for each of its atoms, and seldom by over 0.3. Alloys and other metal-rich compounds of V are left out in r²SCAN+U, and one of them might lower the mixture.", "The V ions lie on a symmetry axis and, by a rough count from the net moment, may have their d level partly filled, and no run started from a Jahn–Teller distortion that alternates from ion to ion. So r²SCAN+U could have missed a gap that needs such a distortion, or an order of the orbitals or charges.", "The crystal comes out as a metal with its U, which suits insulators: a U favours moments, and an order of charges or orbitals that would open a gap can be missed."]}, "run_times": {"this_property": ["HSE06 single point (5 atoms, 432 k-points, spin-polarised): 60 s on 16 vCPUs (AMD EPYC).", "HSE06 ΔSCF core-level binding energy from a ground state and a core-hole run, 2 runs (spin-polarised): 5.3 min (20 atoms, 5×5×5 k-mesh) and 30 min (40 atoms, 54 k-points) on 16 vCPUs (AMD EPYC).", "r²SCAN+U single point, 2 runs (5 atoms, spin-polarised): 7 s (500 k-points) and 8 s (432 k-points) on 4 vCPUs (AMD EPYC).", "r²SCAN single point (5 atoms, 432 k-points, spin-polarised): 6 s on 4 vCPUs (AMD EPYC).", "r²SCAN ΔSCF core-level binding energy from a ground state and a core-hole run (40 atoms, 54 k-points, spin-polarised): 52 s on 16 vCPUs (AMD EPYC).", "Together these used 10 vCPU-hours."]}}